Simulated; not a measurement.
{"formula": "LaPO4", "space_group": "P2_1/c", "property": "the elastic constants, and the bulk, shear and Young's moduli, in a hybrid", "method": {"name": "small strains in a hybrid, starting from the crystal as relaxed in HSEsol", "program": "dft", "run_in": "HSEsol", "as_run": ["The DFT code strained the relaxed crystal in HSEsol. Its stresses are corrected for a coarse k-mesh by runs of r²SCAN."], "in_general": "The crystal is strained slightly along each independent direction, in the hybrid that relaxed it and its own magnetic order. Each cell's atoms are relaxed on a coarse k-mesh, and r²SCAN's change of stress on a fine one corrects for that, except in a magnetic or correlated insulator, or where a strain nearly closes r²SCAN's gap. The moduli are Hill's means at 0 K. The DFT code relaxes the crystal and each strained cell's atoms, and gives the stresses. Our own scripts combine them and fit the constants."}, "notes": ["The DFT code strained the relaxed crystal in HSEsol. Its stresses are corrected for a coarse k-mesh by runs of r²SCAN."], "values": {"bulk_modulus_in_GPa": 121, "shear_modulus_in_GPa": 57, "Young's_modulus_in_GPa": 147}, "structure": {"cell": {"a": 6.446, "b": 7.036, "c": 8.211, "beta": 126.27}, "sites": [["La", "4e", 0.1824, 0.1595, 0.283], ["P", "4e", 0.307, 0.6635, 0.1952], ["O", "4e", 0.1151, 0.6696, 0.6188], ["O", "4e", 0.1945, 0.5069, 0.2508], ["O", "4e", 0.3299, 0.6069, 0.0261], ["O", "4e", 0.4189, 0.2156, 0.1291]], "relaxed_in": "HSEsol", "starting_structure": "a measured one from the Crystallography Open Database"}, "notes_on_the_results": {"notes": ["Elastic constants in GPa (atoms relaxed under strains of about 1%, x along a and y in the plane of a and b): C₁₁ = 267, C₁₂ = 75.9, C₁₃ = 72.9, C₂₂ = 218, C₂₃ = 72.4, C₃₃ = 192, C₄₄ = 49.9, C₅₅ = 47.3, C₆₆ = 49.6, C₁₅ = −3.2, C₂₅ = −17.8, C₃₅ = −17.3, C₄₆ = −13.1.", "A polycrystal, by Hill's mean: bulk modulus 121 GPa, shear modulus 56.8 GPa, Young's modulus 147 GPa, Poisson's ratio 0.30.", "Held at the hybrid's lattice and not its own, and with its atoms relaxed, r²SCAN gives a bulk modulus of 133 GPa and a shear modulus of 58.6 GPa."]}, "run_times": {"this_calculation": ["r²SCAN relaxation in a fixed cell for the elastic constants, 9 runs (24 atoms, 60 k-points): from 29 s (7 steps) to 85 s (6 steps) on 16 vCPUs, summing to 6.3 min.", "HSEsol relaxation in a fixed cell for the elastic constants, 8 runs (24 atoms, 12 k-points): from 89 s to 5.5 min (both of those: 5 steps) on 16 vCPUs, summing to 24 min.", "r²SCAN single point for the elastic constants, 12 runs (24 atoms): from 5 s (12 k-points) to 13 s (60 k-points) on 4 vCPUs (AMD EPYC), summing to 95 s.", "r²SCAN single point for the elastic constants, 4 runs (24 atoms, 60 k-points): 5 to 8 s each on 16 vCPUs (AMD EPYC), summing to 25 s.", "Together these used 8.2 vCPU-hours."]}}